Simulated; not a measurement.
{"formula": "ZnAl2GeN4", "space_group": "I-42m", "property": "surface energy and band edges", "of": {"face": "(0 0 1)", "terminations": ["2 N, with 2 Al at 1.04 Å beneath it as cut", "ZnGe, with 2 N at 1.14 Å beneath it as cut"]}, "method": {"name": "r²SCAN on a slab", "program": "dft"}, "notes": ["The cut breaks 10.0 Ge–N (1.86 Å) and 10.0 Zn–N (2.03 Å) bonds per nm², for the two new faces together.", "The slab's two sides differ, so its energy and stress are their means, and any pair of numbers is in the order of the terminations.", "The slab is bare and stoichiometric. A learned potential (PET-OMat) chose its cut.", "The remaining notes are on the crystal's structure and ground state.", "The gap in r²SCAN is typically 20 to 30% too narrow, by our tests."], "caution": "Some of these results are doubtful; see the notes after them.", "structure": {"cell": {"a": 4.462, "c": 8.725}, "sites": [["Zn", "2a", 0, 0, 0], ["Al", "4d", 0, 0.5, 0.25], ["Ge", "2b", 0, 0, 0.5], ["N", "8i", 0.2334, 0.2334, 0.3693]], "relaxed_in": "r²SCAN", "starting_structure": "a calculated one from the Alexandria database", "slab": {"atoms": 40, "thickness_A": 21.8, "surface_cell": {"a": 4.46, "b": 4.46, "gamma": 90.0}}}, "values": {"mean_surface_energy_J_per_m2": null, "ionisation_energy_eV": null, "electron_affinity_eV": null}, "ground_state": {"method": "r²SCAN", "program": "dft", "energy_above_hull_meV_per_atom": 9, "magnetic_order": "none"}, "notes_on_the_results": {"notes": ["As cut, the slab has an electric field inside, from a polar cut or from charge that passes between its sides, and it wasn't relaxed. Another termination of this face needn't have one. Such a field tilts a slab's levels, and makes its energy depend on its thickness. So its figures are unreliable, and none is given as a value."], "on_the_method": {"known_error": "None applies, since it gives no value."}}, "run_times": {"this_property": ["The learned potential PET-OMat, first guess at the structure, which DFT may not use (8 atoms): 9 s on 4 vCPUs (AMD EPYC).", "The learned potential PET-OMat, screening and relaxations of candidate slabs, 4 runs (at most 128 atoms): from 84 s (1 face) to 8.4 min (13 faces) on 16 vCPUs (AMD EPYC), summing to 13 min.", "r²SCAN single point, 18 runs: from 15 s (48 atoms, 16 k-points, cell with vacuum) to 4.4 min (80 atoms, 77 k-points, cell with vacuum) on 16 vCPUs (AMD EPYC), summing to 22 min.", "r²SCAN single point, 14 runs: from 3 s (8 atoms, 128 k-points) to 1.9 min (8 atoms, 2,431 k-points) on 4 vCPUs, summing to 8.9 min.", "r²SCAN relaxation in a fixed cell (32 atoms, 9 k-points, cell with vacuum, 5 steps): 27 s on 4 vCPUs (Intel Xeon 6975P-C).", "r²SCAN relaxation in a fixed cell, 5 runs (cell with vacuum): from 17 s (48 atoms, 6 k-points, 5 steps) to 49 s (80 atoms, 15 k-points, 4 steps) on 16 vCPUs (AMD EPYC), summing to 2.5 min.", "r²SCAN single point with band energies, 3 runs (cell with vacuum): from 34 s (48 atoms, 16 k-points, bands at 24 k-points) to 1.8 min (80 atoms, 12 k-points, bands at 29 k-points) on 16 vCPUs (AMD EPYC), summing to 4.1 min.", "r²SCAN single point with band energies (8 atoms, 75 k-points, bands at 1 k-point): 6 s on 4 vCPUs (AMD EPYC).", "HSE06 single point (8 atoms, 75 k-points): 14 s on 16 vCPUs (Intel Xeon).", "HSE06 single point, 3 runs (cell with vacuum): from 2.6 min (32 atoms, 9 k-points) to 15 min (48 atoms, 8 k-points) on 16 vCPUs (AMD EPYC), summing to 28 min.", "Together these used 19 vCPU-hours.", "These runs were for 7 cuts of its faces together."]}}